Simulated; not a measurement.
{"formula": "NbVO5", "space_group": "Pnma", "property": "Seebeck coefficient against doping and temperature", "of": {"carriers": "holes"}, "method": {"name": "Boltzmann equation at a constant relaxation time, on r²SCAN's bands with spin–orbit coupling", "program": "The DFT code and BoltzTraP2 26.3.1", "known_error": "In our only tests with gaps over 1 eV in r²SCAN, on three oxides and TiCoSb, whose gaps reach 2.2 eV, it fell short of all 14 measured coefficients, typically by a third. Our checks add no k-points between the lines that a note describes, so a value can occasionally be off by several times what they show, above all where many bands cross near an edge, as in a supercell."}, "notes": ["Each mass is that of one parabolic band with as many holes and the same conductivity or Seebeck coefficient.", "The values without an axis are for grains of all orientations side by side.", "While one sign of carrier conducts, the coefficient depends on how the relaxation time changes with energy, and not on its length. The second set of values has scattering in proportion to the density of states, which in doped crystals missed measurements by more, nearly always falling short, and sometimes had the wrong sign.", "Doping only moves the Fermi level in the static crystal's bands, which is crude at 10²¹ per cm³. Phonon drag and polarons are left out, and whether the crystal can be so doped or so heated isn't calculated.", "The remaining notes are on the crystal's structure and ground state.", "In our tests on thirteen oxides of pentavalent V, the gap in r²SCAN was from 13% narrower than the measured one to 30% wider, and more often wider."], "caution": "Some of these results are doubtful; see the notes after them.", "values": {"net_doping_per_cm3": [1e+18, 1e+19, 1e+20, 1e+21], "seebeck_coefficient_microvolt_per_K": {"300 K": [678, 480, 283, 105], "600 K": [752, 553, 355, 163], "900 K": [794, 595, 397, 203]}, "seebeck_coefficient_with_scattering_by_density_of_states_microvolt_per_K": {"300 K": [644, 446, 249, 84], "600 K": [719, 521, 323, 133], "900 K": [758, 560, 362, 166]}, "seebeck_coefficient_by_axis_microvolt_per_K": {"a": {"300 K": [689, 491, 295, 108], "600 K": [806, 607, 411, 234], "900 K": [888, 689, 492, null]}, "b": {"300 K": [692, 494, 298, 116], "600 K": [754, 555, 357, 158], "900 K": [784, 586, 387, 188]}, "c": {"300 K": [646, 448, 250, 68], "600 K": [731, 533, 336, 156], "900 K": [786, 587, 390, 201]}}, "conductivity_over_relaxation_time_1e18_per_ohm_m_s": {"300 K": [0.011, 0.11, 1.0, 8.9], "600 K": [0.0084, 0.084, 0.83, 7.5], "900 K": [0.0067, 0.067, 0.67, 6.2]}, "conductivity_over_relaxation_time_by_axis_1e18_per_ohm_m_s": {"a": {"300 K": [0.0017, 0.017, 0.16, 1.5], "600 K": [0.0016, 0.016, 0.16, 1.6], "900 K": [0.0019, 0.019, 0.19, null]}, "b": {"300 K": [0.02, 0.2, 2.0, 19], "600 K": [0.018, 0.18, 1.7, 16], "900 K": [0.014, 0.14, 1.4, 13]}, "c": {"300 K": [0.0097, 0.097, 0.93, 5.7], "600 K": [0.0061, 0.061, 0.59, 4.8], "900 K": [0.0046, 0.046, 0.45, 4.0]}}, "fermi_level_below_the_valence_band_top_eV": {"300 K": [-0.15, -0.09, -0.03, 0.06], "600 K": [-0.35, -0.23, -0.11, 0.03], "900 K": [-0.57, -0.39, -0.21, -0.01]}, "conductivity_mass_in_electron_masses": {"300 K": [2.7, 2.7, 2.7, 3.2], "600 K": [3.4, 3.4, 3.4, 3.8], "900 K": [4.2, 4.2, 4.2, 4.6]}, "seebeck_mass_in_electron_masses": {"300 K": [4.2, 4.2, 4.1, 3.8], "600 K": [3.7, 3.7, 3.7, 3.5], "900 K": [3.4, 3.4, 3.4, 3.3]}, "highest_power_factor_over_relaxation_time_1e10_W_per_m_K2_s": {"300 K": 12, "600 K": 20, "900 K": 25}, "doping_at_that_power_factor_per_cm3": {"300 K": 4e+20, "600 K": 8e+20, "900 K": 1e+21}, "seebeck_coefficient_at_that_power_factor_microvolt_per_K": {"300 K": 162, "600 K": 179, "900 K": 203}, "gap_of_these_bands_eV": 2.33}, "structure": {"cell": {"a": 11.901, "b": 5.557, "c": 6.983}, "sites": [["Nb", "4c", 0.0588, 0.25, 0.1564], ["V", "4c", 0.346, 0.25, 0.9704], ["O", "4a", 0, 0, 0], ["O", "4c", 0.2045, 0.25, 0.0285], ["O", "4c", 0.4235, 0.25, 0.1773], ["O", "8d", 0.1237, 0.5012, 0.3425]], "relaxed_in": "r²SCAN", "starting_structure": "a calculated one from the Materials Cloud three-dimensional crystals database, as copied in the data set Massive Atomic Diversity"}, "ground_state": {"method": "r²SCAN", "program": "dft", "energy_above_hull_meV_per_atom": 0, "magnetic_order": "none"}, "notes_on_the_results": {"notes": ["The bands have a gap of 2.33 eV, against a gap of 2.34 eV without spin–orbit coupling.", "Within 0.3 eV of their top, the valence bands have maxima at the zone-boundary point k = (0.5, 0, 0.5) (one valley, shared by 2 bands), at Γ (one valley, 0.07 eV lower), at a point near k = (0, 0, 0.35) (2 valleys, 0.13 eV lower), at a point near k = (0.5, 0, 0.27) (2 valleys, 0.19 eV lower) and further off at other points. Here k is in the reciprocal axes of the conventional cell. Valleys with a barrier of under 15 meV between them count as one. Where two bands cross, the interpolation can make the crossing look like a valley.", "The sums count the calculated bands' states within 1.2 eV of the band edges, with BoltzTraP2's limit on the Fermi function's argument (fd._FD_XMAX) set to 60. For the second set, our script finds the mean squared velocity at each energy in bins of 0.005 meV, on up to eight randomly shifted k-meshes.", "BoltzTraP2 interpolated the bands from 378 k-points that symmetry leaves distinct, and misses further points near the edges by about 2 meV. The crystal's lattice planes lie up to 11.9 Å apart, so each k-point near a band edge was put on a line of 16 across the zone, at right angles to those planes. As a check, the sums were repeated with lines of half as many, and with a Fourier series that is smoother from one line to the next, each time with other random shifts. That changes the given tables of Seebeck coefficients and conductivities by 5% or less, with a coefficient's size taken as at least 86 μV/K and at most 500. Any that it changes by over 5%, or doesn't give, is null, as is an axis's coefficient wherever its conductivity is. So is any mass or power factor that rests on one, or itself changes by over 10%, or whose best doping isn't settled.", "The highest power factor is sought among the dopings of 10¹⁷ to 10²¹ per cm³ that give the coefficient the carriers' own sign, and leave the Fermi level within 0.5 eV of the gap. At 900 K it is still rising at one of those limits."]}, "run_times": {"this_property": ["r²SCAN+SOC single point with band energies, 5 runs (28 atoms, 24 k-points): from 26 s (bands at 25 k-points) to 2.6 min (bands at 145 k-points) on 16 vCPUs, summing to 6.9 min.", "BoltzTraP2, band interpolation and Boltzmann transport, 3 runs (28 atoms, 23 bands): from 13 s (205 irreducible k-points) to 16 s (378 irreducible k-points) on 4 vCPUs (AMD EPYC), summing to 43 s.", "BoltzTraP2, band interpolation and search for valleys (28 atoms, 23 bands, 93 irreducible k-points): 2 s on 4 vCPUs (AMD EPYC).", "Together these used 1.9 vCPU-hours."]}}